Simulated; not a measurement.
{"formula": "TlIF6", "space_group": "R-3m", "property": "Bader charges", "method": {"name": "r²SCAN, with Bader's analysis of the density", "program": "our DFT code", "known_error": "In our tests on over 100 crystals, our DFT code's and VASP's mean charges of an element differed by 0.01 e in the median, and by about 0.3 e at most, in perchlorates, where our DFT code's match a calculation with all the electrons."}, "notes": ["A Bader charge is not an oxidation state: in a salt it's usually smaller, and in an alloy it also counts how the atoms share the space.", "Our own script averages the atoms' charges, and gives any maximum of the density on a bond between two like atoms of a non-metal or metalloid to those atoms.", "The values leave out spin–orbit coupling.", "The remaining notes are on the crystal's structure and ground state.", "The gap of a halide in r²SCAN is typically 25 to 35% too narrow, by our tests.", "With spin–orbit coupling a gap in r²SCAN is usually too narrow, so it needn't be nearer the real one than the gap without."], "values": {"mean_charges_e": {"Tl": 0.95, "I": 3.1, "F": -0.67}, "mean_basin_volumes_Å3": {"Tl": 29.4, "I": 12.0, "F": 16.7}}, "structure": {"cell": {"a": 7.87, "c": 7.913}, "sites": [["Tl", "3a", 0, 0, 0], ["I", "3b", 0, 0, 0.5], ["F", "18h", 0.1175, 0.8825, 0.6509]], "relaxed_in": "r²SCAN", "starting_structure": "a calculated one, made by putting other elements into a structure from the Materials Project or the Crystallography Open Database and relaxing it with the learned potential PET-OMat"}, "ground_state": {"method": "r²SCAN", "program": "our DFT code", "energy_above_hull_meV_per_atom": 61, "magnetic_order": "none"}, "run_times": {"this_property": ["Our DFT code, r²SCAN single point with Bader charges (8 atoms, 7×7×7 k-mesh): 11 s on 4 vCPUs (Intel Xeon)."]}}